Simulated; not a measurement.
{"property": "capture of carriers at a defect's level", "host": "β-Ga₂O₃", "formula": "Ga2O3", "space_group": "C2/m", "defect": "Li on a site of Ga next to N on a site of O", "symbol": "Li_Ga–N_O", "level": "(+2/+1)", "lies_on": "site 1 of Ga's 2 kinds (4 O at a mean 1.84 Å in the crystal) and site 1 of O's 3 kinds (3 Ga at a mean 1.91 Å in the crystal)", "method": "Every value is calculated by DFT, and not measured, in our plane-wave PAW DFT code. Each is under its method's name: the screened hybrid HSE06; DD-r²SCAN, which is r²SCAN with a share of 1/ε∞ = 0.265 of unscreened exact exchange; the middle-range hybrid HISS; or plain r²SCAN, whose gap is too narrow. The cell has 170 sites, on r²SCAN's lattice, with one mean-value k-point and smooth cutoffs centred on 510 eV (HSE06 and HISS) and 540 eV (DD-r²SCAN and r²SCAN). Each charge's start came from a search of many sites, shapes and spins in r²SCAN and HSE06, on an earlier build. HSE06 relaxed those starts. To find two states that a downhill path joins, one charge's structure is then given the other charge and relaxed. Each method relaxed both states at those spins, and followed each along the line through the minima, with closed shells kept unpolarised. Lower electronic states were searched for at both minima's structures, and not at the other points. The points take a looser SCF tolerance than the default, which moved a test's energy by under 0.2 meV. Where the carrier leaves its orbital on the defect, the difference of the two curves is extended as a straight line. Levels have Kumagai and Oba's correction (Phys. Rev. B 89, 195205), and count from that method's own band edges. The ions beyond the cell are added, as a second vibration that a point charge displaces, to the relaxation energies, Huang–Rhys factors, light, barriers and cross-sections. Cross-sections follow Alkauskas, Yan and Van de Walle (Phys. Rev. B 90, 075202), on each method's anharmonic curves. All take HSE06's electron–phonon coupling with the bands within 26 meV of the edge, uncorrected for the cell's charge, and a point charge's Sommerfeld factor at HSE06's harmonic mean mass. That analysis is by our own code. There is no spin–orbit coupling, dispersion term, vibrational entropy or narrowing of the gap by vibrations.", "lab_check": {"result": "This kind missed most of the marks that were set before it was compared with measurements. Only its levels passed. The figures are HSE06's, mostly for Si, Ge and GaN, and no gate oxide or silicon nitride was checked.", "levels": "Passed in HSE06 and DD-r²SCAN, and missed in the other two. 55 of 57 were found, and missed by 0.13 eV on average (10% of the gap), and by up to 0.67. DD-r²SCAN's missed by 0.13, HISS's by 0.18 and r²SCAN's by 0.28. Differences within a host missed by 0.14 eV, which is 90% of their mean size, though those over 0.2 eV had the right sign in 93% of pairs. The only three in oxides (Ga₂O₃ and ZnO) were all about 0.4 eV too shallow (34 to 71% of their depth). HSE06's gaps of GaN and AlN are 8% too narrow, and the other hybrids' 5 to 16% too wide. Oxides' gaps may be further off.", "relaxation_energies": "Missed. 20 were too large by 0.17 eV on average (53% of the measured mean), as an offset and not a factor, and the other hybrids' were larger still. In GaN about 0.07 eV of that comes from how the measured ones are defined. Changes within a host were good to 28%, and those over 0.1 eV had the right sign in 96% of pairs. Ten phonon energies were 37% too low, largely as they leave out the ions beyond the cell.", "light": "Missed. All 16 energies were too low, by 0.45 eV on average (17%; DD-r²SCAN's missed by 12% and HISS's by 11%) and by up to 1.3 in ZnO, though changes over 0.2 eV within a host all had the right sign. Ten widths in GaN were within 11% on average, but their order was unreliable.", "cross_sections": "Missed badly. 30 of 44 got a value. The 16 that release under three times their relaxation energy were off by a median factor of 10, and by up to 10⁵. The other 14 were off by a median factor of about 6,000, and by up to 10¹⁰ or more, nearly all too low, as were all 7 at attractive centres.", "barriers": "Missed. The cross-sections' own had a value for only 11, which missed by 0.02 eV on average, or as much as their size. Of the 16 classical barriers on the curves, 8 were under 0.1 eV, and the rest were 0.12 to 2.3 eV. So a high barrier or a small cross-section here doesn't show that the real capture is slow."}, "known_error": "A random sample, of 69 levels of 25 defects, was repeated in HSE06 in a cell about twice as large, at one k-point. In gaps over 2 eV the levels moved by 0.3% of the gap on average, the relaxation energies by 1.5% of their mean and the barriers by 5% of theirs. In narrower gaps those were 1.3%, 7% and 27%, the last mostly in a few cases. Cross-sections typically moved under twofold, but at worst by over 10⁵ (in Ge). By the later, fuller set of those repeats, about one in nine distances between the minima, and one in seven Huang–Rhys factors, moved by 10% or more. Searching 26 crossings in all coordinates changed their barriers by about 20% of their mean, and lowered 5 by over 0.1 eV. In a small cell, VASP's HSE06 repeated 172 sums of the two relaxation energies to 0.3% of their mean in the wider gaps, and to 0.5% in the narrower. In one more it ended in another electronic state, and was 55% higher. A barrier that rests on an extended curve is rough. Searching 61 defects again, with three times the random moves, found a lower state at 7 of their 183 stable charges (4%).", "definitions": "Q is the mass-weighted distance along the straight line from the higher charge's minimum (x = 0) to the lower's (x = 1). A charge's relaxation energy is its energy at the other's structure above its own minimum. Its phonon energy is from the cell's curvature along Q about that minimum, and its Huang–Rhys factor counts the phonons in its relaxation. A barrier on the curves is the least classical energy at which the two states meet, with the carrier at its band's edge. Tunnelling or a crossing off the line can make a real activation energy far lower, and a repulsive centre's field adds to it. Marcus's is (released − λ)²/4λ, for the mean relaxation energy λ, where the two are within twofold. A capture is inverted if it releases more than the final charge's relaxation energy. Light's energies are vertical ones, between the level and that band's edge. They're given where they lie in the gap and both charges keep the carrier on the defect, and don't show that it glows. A width is at half height, for a Gaussian. It takes one vibration along the line for all those in the cell, and so is narrower than they would give wherever soft and stiff ones both take part. A cross-section is for direct capture by many phonons alone, into one final structure, and is the coefficient over √(3kT/m), with the density-of-states mass. It leaves out capture through excited or hydrogen-like states, other vibrations, Auger capture and light, so a real one can be far larger. The carrier is taken to be in its band, though many oxides trap holes by themselves. A host's atom between the sites, with an empty site beside it, has sometimes just swung aside by about 1 Å, with its bonds whole. A small v is a vacancy.", "notes_with_values_in_HSE06_unless_they_name_another_method": ["In this host HSE06 traps a hole with no defect, about 0.24 eV from its band's edge. So a defect binds one only by as much as its level is deeper than that.", "Some of these results are doubtful; see the notes after them."], "band_gap_eV": {"HSE06": 4.21, "DD-r²SCAN": 5.54, "HISS": 5.39, "r²SCAN": 3.02}, "level_above_valence_band_eV": {"HSE06": 1.57, "DD-r²SCAN": 2.06, "HISS": 2.06, "r²SCAN": 0.63}, "distance_between_the_minima_u½Å": {"HSE06": 6.52, "DD-r²SCAN": 6.7, "HISS": 6.68, "r²SCAN": 6.62}, "longest_move_of_an_atom_Å": {"HSE06": 0.65, "DD-r²SCAN": 0.66, "HISS": 0.66, "r²SCAN": 0.63}, "part_of_each_relaxation_energy_from_ions_beyond_the_cell_eV": 0.3, "states": [{"charge": 2, "net_spin_μB": 1, "structure_in_HSE06": "One Li lies between the sites, with 4 O at 1.75 to 2.05 Å and 1 Ga at 2.49 Å. One N lies 0.69 Å from a 3-fold site of O, with 1 O at 1.13 Å. One O lies 0.98 Å from a 4-fold site of Ga, with 1 N at 1.13 Å, 1 Li at 2.05 Å, 7 O at 2.57 to 3.21 Å and 3 Ga at 2.76 to 3.23 Å. A 3-fold site of O is empty, 2.25 Å from the Li, 2.28 Å from the N and 1.22 Å from the O. Of the host's other atoms, these have drawn together: Ga–O from 3.30 to 2.12 Å. Only an atom's twelve nearest neighbours are counted, and others may be as near as the last.", "relaxation_is_a_rough_one_from_an_extended_curve_in": "r²SCAN", "relaxation_energy_eV": {"HSE06": 1.73, "DD-r²SCAN": 1.81, "HISS": 2.06, "r²SCAN": 1.17}, "phonon_energy_meV": {"HSE06": 24, "DD-r²SCAN": 24, "HISS": 24, "r²SCAN": 20}, "Huang_Rhys_factor": {"HSE06": 65.0, "DD-r²SCAN": 66.0, "HISS": 77.0, "r²SCAN": 48.0}}, {"charge": 1, "net_spin_μB": 2, "structure_in_HSE06": "One Li lies between the sites, with 3 O at 1.76 to 1.92 Å and 1 N at 2.36 Å. One N lies 0.91 Å from a 3-fold site of O, with 1 O at 1.26 Å, 1 Ga at 2.21 Å and 1 Li at 2.36 Å. A 4-fold site of Ga is empty, 1.08 Å from the Li and 1.31 Å from the N. Those two atoms are 2.36 Å apart. Of the host's other atoms, these have drawn apart: Ga–O from 1.94 to 2.86 Å.", "relaxation_energy_eV": {"HSE06": 1.99, "DD-r²SCAN": 2.18, "HISS": 2.24, "r²SCAN": 1.78}, "phonon_energy_meV": {"HSE06": 28, "DD-r²SCAN": 29, "HISS": 29, "r²SCAN": 27}, "Huang_Rhys_factor": {"HSE06": 65.0, "DD-r²SCAN": 69.0, "HISS": 70.0, "r²SCAN": 58.0}}], "electron_capture": {"reaction": "Li_Ga–N_O(+2) + e⁻ → Li_Ga–N_O(+1)", "centre": "attractive", "energy_released_eV": {"HSE06": 2.64, "DD-r²SCAN": 3.49, "HISS": 3.33, "r²SCAN": 2.39}, "barrier_rests_on_an_extended_curve_in": "HSE06 and r²SCAN", "Marcus's_barrier_eV": {"HSE06": 0.08, "DD-r²SCAN": 0.28, "HISS": 0.16, "r²SCAN": 0.14}, "emitted_light_eV": {"HSE06": 0.65, "DD-r²SCAN": 1.3, "HISS": 1.1, "r²SCAN": 0.61}, "its_width_at_0_K_eV": {"HSE06": 0.47, "DD-r²SCAN": 0.48, "HISS": 0.49, "r²SCAN": 0.43}, "absorbed_light_that_frees_the_carrier_eV": {"DD-r²SCAN": 5.29}, "doubts_on_the_cross_section": "In HSE06 and r²SCAN the curves cross close to the minimum at which the coupling was taken, where a coupling that is linear in the move vanishes, so the cross-section may be off tenfold or more, mostly by being too small. With the coupling at Li_Ga–N_O(+1) instead, HSE06 gives 6.4e-15 cm², though that coupling may be another orbital's. An attractive centre often captures much faster through its hydrogen-like states.", "direct_multiphonon_cross_section_at_300_K_cm²": {"HSE06": 4.1e-17, "DD-r²SCAN": 2.5e-20, "HISS": 5.8e-19, "r²SCAN": 4.3e-17}, "its_range_among_the_hybrids_in_decades": 3.2, "in_HSE06": {"coupling_eV_per_u½Å": 0.0095, "coupling_taken_at": "Li_Ga–N_O(+2)", "Sommerfeld_factor_at_300_K": 15.0, "coefficient_at_300_K_cm³_per_s": 9.2e-10, "cross_section_cm²": {"150 K": 2.8e-17, "450 K": 5.7e-17}, "its_activation_energy_near_300_K_eV": 0.02}}, "hole_capture": {"reaction": "Li_Ga–N_O(+1) + h⁺ → Li_Ga–N_O(+2)", "centre": "repulsive", "energy_released_eV": {"HSE06": 1.57, "DD-r²SCAN": 2.06, "HISS": 2.06, "r²SCAN": 0.63}, "barrier_rests_on_an_extended_curve_in": "HSE06, DD-r²SCAN and r²SCAN", "barrier_on_the_curves_eV": {"HSE06": 0.01, "DD-r²SCAN": 0.0, "HISS": 0.0}, "Marcus's_barrier_eV": {"HSE06": 0.01, "DD-r²SCAN": 0.0, "HISS": 0.0, "r²SCAN": 0.12}, "emitted_light_eV": {"DD-r²SCAN": 0.25}, "absorbed_light_that_frees_the_carrier_eV": {"HSE06": 3.56, "DD-r²SCAN": 4.24, "HISS": 4.29, "r²SCAN": 2.41}, "doubts_on_the_cross_section": "A point charge overstates the repulsion of so heavy or weakly screened a carrier.", "direct_multiphonon_cross_section_at_300_K_cm²": {"HSE06": 3e-20, "DD-r²SCAN": 4.6e-20, "HISS": 4.7e-20, "r²SCAN": 8.9e-22}, "its_range_among_the_hybrids_in_decades": 0.2, "in_HSE06": {"coupling_eV_per_u½Å": 0.0043, "coupling_taken_at": "Li_Ga–N_O(+2)", "Sommerfeld_factor_at_300_K": 1.4e-05, "coefficient_at_300_K_cm³_per_s": 1.8e-13, "cross_section_cm²": {"150 K": 1e-21, "450 K": 1.3e-19}, "its_activation_energy_near_300_K_eV": 0.11}}, "agreement_between_methods": {"the_level_lies": {"in the gap's lower half": "HSE06, DD-r²SCAN, HISS and r²SCAN"}, "the_lower_barrier_on_the_curves_is": {"the hole's": "HSE06, DD-r²SCAN and HISS", "neither, within 0.05 eV or both too high": "r²SCAN"}, "the_electron's_capture_is": {"inverted": "HSE06, DD-r²SCAN, HISS and r²SCAN"}, "the_hole's_capture_is": {"not inverted": "HSE06, HISS and r²SCAN", "inverted": "DD-r²SCAN"}, "range_of_λ_among_the_hybrids_as_percent_of_its_mean": 14}, "atoms_in_HSE06": {"orbital_that_takes_the_carrier": "By Löwdin's projections at x = 0.5 and one k-point, which can make like atoms differ, it has 57% on N1 (mostly p) and 32% on O1 (mostly p), and 1% on the half of the atoms that is furthest from the defect.", "bonds_and_near_distances_that_change_most_Å_from_+2_to_+1": ["Ga4–O6 2.119 → 3.004", "Ga4–O1 2.765 → 1.995", "O4–Li1 2.032 → 2.338", "Li1–N1 2.650 → 2.362", "Ga5–O6 2.119 → 1.951", "Ga2–N1 2.375 → 2.209"], "columns": "atom | place at x = 0, in Å from the defect's middle | move to x = 1, in Å | moments at x = 0 and 1, in μB | Bader charges likewise", "nearest_atoms": ["Li1 | -0.01 1.00 -1.25 | 0.03 -0.18 0.23 | 0.01 0.02 | 0.89 0.89", "N1 | 0.56 0.23 1.22 | -0.13 -0.22 -0.06 | 0.55 1.25 | 0.45 -0.02", "O1 | 0.16 -0.32 0.32 | -0.29 -0.31 -0.08 | 0.32 0.44 | -0.49 -0.76", "O2 | -0.81 2.17 -0.23 | 0.01 -0.01 -0.02 | 0.01 0.02 | -1.38 -1.37", "O3 | 1.73 0.62 -1.49 | 0.01 -0.01 0.01 | 0.00 0.00 | -1.37 -1.37", "O4 | -0.16 2.05 -2.98 | 0.01 0.01 -0.01 | 0.00 0.00 | -1.36 -1.35", "Ga1 | -2.86 -0.90 -0.66 | 0.02 0.01 0.03 | 0.00 0.01 | 2.01 2.01", "Ga2 | 0.35 -1.08 3.20 | 0.00 0.02 -0.10 | 0.04 0.07 | 2.02 2.02", "Ga3 | -1.21 0.58 -3.39 | 0.04 0.00 0.04 | 0.00 0.00 | 1.96 1.96", "O5 | -0.16 -0.87 -2.91 | 0.01 -0.02 0.02 | 0.00 0.00 | -1.35 -1.35", "Ga4 | 0.97 -2.96 0.22 | -0.45 0.45 -0.12 | 0.01 0.04 | 1.97 1.99", "O6 | 2.87 -3.84 0.55 | 0.26 -0.10 -0.01 | 0.00 0.00 | -1.34 -1.34", "Ga5 | 3.47 -5.48 -0.66 | 0.03 0.01 0.04 | 0.00 0.00 | 2.05 2.05"]}, "curves_in_HSE06": {"columns": "x | Q in u½Å | the cell's energy in eV above its own minimum, of Li_Ga–N_O(+2) | of Li_Ga–N_O(+1). Brackets mark a point that the curve leaves out, as one charge's electrons are changing their state there or before it, and a dash one that wasn't obtained.", "points": ["-0.64 | -4.17 | 2.690 | –", "-0.52 | -3.41 | 1.476 | –", "-0.39 | -2.53 | 0.656 | (3.178)", "-0.26 | -1.70 | 0.248 | (2.576)", "0.00 | 0.00 | 0.000 | 1.696", "0.17 | 1.09 | 0.062 | 1.272", "0.33 | 2.17 | 0.215 | 0.904", "0.50 | 3.26 | 0.435 | 0.577", "0.67 | 4.35 | 0.715 | 0.295", "0.83 | 5.44 | 1.062 | 0.086", "1.00 | 6.52 | (1.431) | 0.000", "1.22 | 7.97 | (1.934) | 0.230", "1.34 | 8.77 | – | 0.648", "1.48 | 9.63 | – | 1.462", "1.59 | 10.40 | – | 2.674"]}, "repeats": {"HSE06_in_80_sites_at_one_k_point": {"note": "An atom ended 0.3 Å from its start.", "level_above_valence_band_eV": 1.73, "distance_u½Å": 6.3, "relaxation_energies_eV": [1.82, 1.91], "barriers_eV": {"electron": 0.09, "hole": 0.01}}}, "host_crystal": {"primitive_cell_Å": ["0.0000 3.0398 0.0000", "-1.3888 0.0000 5.6410", "6.1283 -1.5199 0.0022"], "supercell_matrix": [[-2, -2, -1], [-4, 1, 0], [1, -1, -2]], "nearest_image_Å": 12.6, "means_over_directions_in_r²SCAN": {"optical_permittivity": 3.78, "static_permittivity": 11.0, "mean_longitudinal_optical_phonon_meV": 80}, "masses_of_one_band_and_valley_in_HSE06": {"electron": {"density_of_states": 0.27, "harmonic_mean": 0.27}, "hole": {"density_of_states": 3.7, "harmonic_mean": 3.6}}}, "notes_on_the_results": {"notes_with_values_in_HSE06_unless_they_name_another_method": ["This Li_Ga–N_O(+2) lies 0.47 eV above the lowest that was found at that charge, which lies on site 1 of Ga's 2 kinds (4 O at a mean 1.84 Å in the crystal) and site 3 of O's 3 kinds (3 Ga at a mean 1.87 Å in the crystal). The level between the two charges' lowest states, which needs a change of site, is at 2.04 eV from the valence band's edge.", "In Li_Ga–N_O(+2), Li has left its site.", "In Li_Ga–N_O(+1), Li has left its site.", "In HSE06 and DD-r²SCAN the carrier changes its orbital on the defect between the minima. The curves keep to one orbital, so barriers beyond that change are less sure.", "In HSE06, DD-r²SCAN, HISS and r²SCAN an atom moves by over 0.6 Å, so one straight vibration describes the change only roughly."]}, "run_times": ["HSE06 relaxation and search for lower electronic states in our DFT code, 4 runs (170 atoms): 25 to 58 s each on one H100.", "HSE06 in our DFT code: both charges' relaxations, the points of both curves, and the searches for lower electronic states, 2 runs (80 to 170 atoms): 110 to 295 s each on one H100.", "HSE06 relaxation of the perfect supercell, and band edges in the primitive cell, in our DFT code, 2 runs (80 to 170 atoms): 13 to 19 s each on one H200.", "HSE06 electron–phonon couplings with the band edges in our DFT code (170 atoms): 254 s on one H100.", "DD-r²SCAN in our DFT code: both charges' relaxations, the points of both curves, and the searches for lower electronic states (170 atoms): 402 s on one H100.", "DD-r²SCAN relaxation of the perfect supercell, and band edges in the primitive cell, in our DFT code (170 atoms): 17 s on one H200.", "HISS in our DFT code: both charges' relaxations, the points of both curves, and the searches for lower electronic states (170 atoms): 350 s on one H100.", "HISS relaxation of the perfect supercell, and band edges in the primitive cell, in our DFT code (170 atoms): 51 s on one H200.", "r²SCAN in our DFT code: both charges' relaxations, the points of both curves, and the searches for lower electronic states (170 atoms): 1,788 s on 32 vCPUs (AMD EPYC 9755).", "r²SCAN relaxation of the perfect supercell, and band edges in the primitive cell, in our DFT code (170 atoms): 20 s on 32 vCPUs (AMD EPYC)."]}